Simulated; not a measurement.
{"formula": "Mg2NCl", "space_group": "R-3m", "property": "Bader charges", "method": {"name": "r²SCAN, with Bader's analysis of the density", "program": "our DFT code", "known_error": "In our tests on over 100 crystals, our DFT code's and VASP's mean charges of an element differed by 0.01 e in the median, and by about 0.3 e at most, in perchlorates, where our DFT code's match a calculation with all the electrons."}, "notes": ["A Bader charge is not an oxidation state: in a salt it's usually smaller, and in an alloy it also counts how the atoms share the space.", "Our own script averages the atoms' charges, and gives any maximum of the density on a bond between two like atoms of a non-metal or metalloid to those atoms.", "The remaining notes are on the crystal's structure and ground state.", "The gap in r²SCAN is typically 20 to 30% too narrow, by our tests."], "structure": {"cell": {"a": 3.293, "c": 17.817}, "sites": [["Mg", "6c", 0, 0, 0.2771], ["N", "3a", 0, 0, 0], ["Cl", "3b", 0, 0, 0.5]], "relaxed_in": "r²SCAN", "starting_structure": "a calculated one from the Materials Project"}, "values": {"mean_charges_e": {"Mg": 1.7, "N": -2.45, "Cl": -0.96}, "mean_basin_volumes_Å3": {"Mg": 5.3, "N": 20.1, "Cl": 25.1}}, "ground_state": {"method": "r²SCAN", "program": "our DFT code", "energy_above_hull_meV_per_atom": 5, "magnetic_order": "none"}, "run_times": {"this_property": ["Our DFT code, r²SCAN single point with Bader charges (4 atoms, 864 k-points): 5 s on 4 vCPUs (Intel Xeon)."]}}